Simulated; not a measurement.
{"series": "TiI4*, on the clean faces of conductors", "what_changes": "the face", "about": "These values are gathered from the members' own records, and the series may have further members that aren't given here. A pair of members is compared in the methods that have both. The methods disagree on it if two put it in opposite orders, each by more than any stated margin, and it's otherwise too close to tell if one is within that margin. Signs are counted likewise. A percentage is null where the mean size is within the margin. Agreement between methods doesn't show that they're right.", "quantities": [{"quantity": "the energy of TiI4(g) → TiI4*, in eV", "methods_and_checks": ["Plane-wave PAW DFT. rev-vdW-DF2 made the structures and vibrations, from starts that learned potentials proposed, and r²SCAN+rVV10, optB88-vdW and RPBE are single points on those structures. optB88-vdW is close kin to rev-vdW-DF2, so their agreement shows little, and RPBE has no dispersion, so it binds large fragments too weakly. A star marks what is adsorbed. Each fragment is alone in its cell on a clean face, where a film that grows is crowded and rough. Energies are electronic, with no zero-point energy unless they say so. Against 9 binding energies of H, O and small molecules on Ru, Rh and Ir, derived from measurements, the mean absolute error was 0.33 eV (29% of the mean size) in rev-vdW-DF2, 0.49 (43%) in r²SCAN+rVV10, 0.33 (29%) in optB88-vdW and 0.29 (25%) in RPBE. In rev-vdW-DF2, all of them were too strong. RPBE's error is mostly that of NH₃ and two alkanes, which it binds too weakly or not at all. In rev-vdW-DF2, 7 differences between them of over 0.2 eV (0.61 on average) were 25% off, and 100% had the right sign. So rev-vdW-DF2 missed our pass mark (0.2 eV and 25%, with differences under 50% off and 85% right in sign). Trends between faces are barely tested. No measured case had a halogen, a precursor or a large ligand, or was on Mo or a compound. In all 26 whole reactions that were checked against tabulated enthalpies (of metal halides, carbonyls and RuO₄), all four methods put the way from the gaseous precursor to the film too far uphill, by a mean 1.6 to 1.9 eV a molecule (47% to 57% of the mean size). Their spread doesn't show this error, and how it's shared among the steps is unknown."], "members": [{"member": "Al₃Ti(110)", "note": "It has a moment in r²SCAN+rVV10 that differs from rev-vdW-DF2's by over 2 μB, so that energy may include the slab's own magnetism.", "rev-vdW-DF2": -2.44, "r²SCAN+rVV10": -2.67, "optB88-vdW": -2.42, "RPBE": -1.05}, {"member": "C49-TiSi₂(021)", "note": "It moves an atom of the slab by 1.38 Å, so it doesn't simply lie on the face as that was cut.", "rev-vdW-DF2": -2.01, "r²SCAN+rVV10": -2.07, "optB88-vdW": -1.94, "RPBE": -0.15}, {"member": "C54-TiSi₂(111)", "note": "In DFT 2 of its 5 starts didn't stay whole, and the lowest of those became TiI3* + I*, so this minimum may be a high and short-lived one, whose energy is no guide to how strongly the face binds it.", "rev-vdW-DF2": -1.5, "r²SCAN+rVV10": -1.43, "optB88-vdW": -1.44, "RPBE": 0.15}, {"member": "C54-TiSi₂(131)", "note": "In DFT 1 of its 5 starts didn't stay whole, and the lowest of those became TiI3* + I*, so this minimum may be a high and short-lived one, whose energy is no guide to how strongly the face binds it.", "rev-vdW-DF2": -4.06, "r²SCAN+rVV10": -4.24, "optB88-vdW": -3.95, "RPBE": -1.98}, {"member": "TiN(100)", "rev-vdW-DF2": -1.92, "r²SCAN+rVV10": -2.62, "optB88-vdW": -2.16, "RPBE": -0.71}, {"member": "TiSi(210)", "rev-vdW-DF2": -3.12, "r²SCAN+rVV10": -3.07, "optB88-vdW": -3.03, "RPBE": -1.05}, {"member": "Ti₅Si₃(0001)", "note": "It has no spin in r²SCAN+rVV10, which would make the slab a stronger magnet. Its energy includes rev-vdW-DF2's change with spin less the clean slab's, of -0.01 eV. It had the program's warning on its electronic state: unconfirmed state. In DFT 1 of its 4 starts didn't stay whole, and the lowest of those became TiI2* + 2 I*, so this minimum may be a high and short-lived one, whose energy is no guide to how strongly the face binds it.", "rev-vdW-DF2": -3.63, "r²SCAN+rVV10": -3.75, "optB88-vdW": -3.55, "RPBE": -1.66}, {"member": "γ-TiAl(110)", "note": "It has a moment, but r²SCAN+rVV10 would make the whole slab a magnet. So that method ran without spin, and its energy includes rev-vdW-DF2's change with spin, of -0.06 eV. It has a moment in RPBE that differs from rev-vdW-DF2's by over 2 μB, so that energy may include the slab's own magnetism. ", "rev-vdW-DF2": -0.99, "r²SCAN+rVV10": -0.96, "optB88-vdW": -1.12, "RPBE": -0.17}], "agreement": {"margin": 0.05, "all methods but RPBE": {"on_each_member's_sign": {"agree": 8, "disagree": 0}, "on_each_pair's_order": {"agree": 26, "disagree": 1, "too_close_to_tell": 1}}, "all methods": {"on_each_member's_sign": {"agree": 7, "disagree": 1}, "on_each_pair's_order": {"agree": 23, "disagree": 2, "too_close_to_tell": 3}}, "r²SCAN+rVV10 against rev-vdW-DF2": {"on_each_member's_sign": {"agree": 8, "disagree": 0}, "on_each_pair's_order": {"agree": 26, "disagree": 1, "too_close_to_tell": 1}, "mean_difference": -0.143, "mean_absolute_difference_as_percent_of_the_mean_size": 7.3, "mean_absolute_difference_in_changes_between_members_as_percent_of_their_mean_size": 20.7}, "optB88-vdW against rev-vdW-DF2": {"on_each_member's_sign": {"agree": 8, "disagree": 0}, "on_each_pair's_order": {"agree": 27, "disagree": 1}, "mean_difference": 0.0075, "mean_absolute_difference_as_percent_of_the_mean_size": 4.1, "mean_absolute_difference_in_changes_between_members_as_percent_of_their_mean_size": 10.3}, "RPBE against rev-vdW-DF2": {"on_each_member's_sign": {"agree": 7, "disagree": 1}, "on_each_pair's_order": {"agree": 24, "disagree": 2, "too_close_to_tell": 2}, "mean_difference": 1.63, "mean_absolute_difference_as_percent_of_the_mean_size": 66.3, "mean_absolute_difference_in_changes_between_members_as_percent_of_their_mean_size": 41.7}}}]}